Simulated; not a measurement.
{"formula": "GaSiTe3", "space_group": "C2/m", "property": "band gap", "method": {"name": "HSE06, without phonons or spin–orbit coupling, but for the values that name the coupling", "program": "dft", "known_error": "In our tests on 27 semiconductors to which it gave under 1 eV, HSE06 missed the measured gap by 0.2 eV on average."}, "notes": ["HSE06's band edges were sought on its k-mesh, at points where the ground state's bands lie at or near their edges, and where its own levels pointed to a narrower gap. So a place that symmetry doesn't fix is usually taken from those bands, and is only rough.", "The change that spin–orbit coupling makes to the gap is from HSE06 made self-consistent with it.", "In our tests on 16 gaps under 4 eV, HSE06 with the coupling was 0.2 eV narrower than measured on average, and it can be 1 eV narrower in an ionic crystal.", "Coordinates of k are in the reciprocal axes of the conventional cell."], "values": {"band_gap_eV": 0.76, "gap_type": "indirect", "valence_top_at": "near k = (0.77, 0, 0.27)", "conduction_bottom_at": "zone-boundary point k = (0.5, 0.5, 0)", "least_direct_gap_eV": 1.34, "least_direct_gap_at": "near k = (0.28, 0, −0.14)", "band_gap_with_spin_orbit_eV": 0.71, "least_direct_gap_with_spin_orbit_eV": 1.38}, "structure": {"cell": {"a": 15.158, "b": 3.913, "c": 10.508, "beta": 98.85}, "sites": [["Ga", "4i", 0.0742, 0, 0.4666], ["Si", "4i", 0.4118, 0, 0.198], ["Te", "4i", 0.135, 0, 0.9516], ["Te", "4i", 0.3229, 0, 0.3821], ["Te", "4i", 0.4222, 0, 0.7251]], "relaxed_in": "r²SCAN+rVV10", "starting_structure": "a calculated one from the Alexandria database"}, "ground_state": {"method": "r²SCAN+rVV10", "program": "dft", "energy_above_hull_meV_per_atom": 102, "band_gap_eV": 0.43, "band_gap_with_spin_orbit_eV": 0.41, "magnetic_order": "none"}, "notes_on_the_results": {"notes": ["The remaining notes are on the crystal's structure and ground state.", "Another structure of this formula, one built by analogy with a form of AlSiTe₃, in space group P-31m, lies 51 meV per atom below the crystal."]}, "run_times": {"this_property": ["HSE06 single point with band energies, 2 runs (10 atoms): 13 s (15 k-points, bands at 4 k-points) and 25 s (60 k-points, bands at 6 k-points) on 16 vCPUs (AMD EPYC).", "HSE06+SOC single point with band energies (10 atoms, 15 k-points, bands at 4 k-points): 1.7 min on 16 vCPUs (AMD EPYC).", "Together these used 38 vCPU-minutes."]}}